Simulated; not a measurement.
{"formula": "Sr2PdAl3", "space_group": "P6_3/mmc", "property": "Bader charges", "method": {"name": "r²SCAN, with Bader's analysis of the density", "program": "our DFT code", "known_error": "In our tests on over 100 crystals, our DFT code's and VASP's mean charges of an element differed by 0.01 e in the median, and by about 0.3 e at most, in perchlorates, where our DFT code's match a calculation with all the electrons."}, "notes": ["A Bader charge is not an oxidation state: in a salt it's usually smaller, and in an alloy it also counts how the atoms share the space.", "Our own script averages the atoms' charges, and gives any maximum of the density on a bond between two like atoms of a non-metal or metalloid to those atoms.", "Electrons between the atoms, as in an electride, count as an atom's unless the density has a maximum there."], "values": {"mean_charges_e": {"Sr": 1.24, "Pd": -2.01, "Al": -0.15}, "mean_basin_volumes_Å3": {"Sr": 19.2, "Pd": 30.1, "Al": 22.2}}, "structure": {"cell": {"a": 5.883, "c": 9.021}, "sites": [["Sr", "4f", "1/3", "2/3", 0.055], ["Pd", "2a", 0, 0, 0], ["Al", "6h", 0.8448, 0.6896, 0.25]], "relaxed_in": "r²SCAN", "starting_structure": "a calculated one from the Alexandria database"}, "ground_state": {"method": "r²SCAN", "program": "our DFT code", "energy_above_hull_meV_per_atom": 61, "magnetic_order": "none"}, "run_times": {"this_property": ["Our DFT code, r²SCAN single point with Bader charges (12 atoms, 486 k-points): 22 s on 4 vCPUs (AMD EPYC)."]}}